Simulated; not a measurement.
{"formula": "TaVPd14", "space_group": "P4/mmm", "property": "altermagnetism and spin splitting", "method": {"name": "r²SCAN", "program": "dft", "known_error": "Its classing of a given order agreed with a second analysis for all 137 antiferromagnets in our tests, so it is as sure as the calculated order and structure."}, "notes": ["The values leave out spin–orbit coupling.", "The remaining notes are on the crystal's structure and ground state.", "r²SCAN can give a metal moments that are too large, or that the real one lacks, and can choose the wrong order."], "values": {"is_altermagnet": false, "largest_spin_moment_within_a_sphere_μB": 1.41}, "structure": {"cell": {"a": 5.536, "c": 7.788}, "sites": [["Ta", "1a", 0, 0, 0], ["V", "1c", 0.5, 0.5, 0], ["Pd", "1b", 0, 0, 0.5], ["Pd", "1d", 0.5, 0.5, 0.5], ["Pd", "2e", 0, 0.5, 0.5], ["Pd", "2f", 0, 0.5, 0], ["Pd", "8r", 0.2504, 0.2504, 0.2414]], "relaxed_in": "r²SCAN", "starting_structure": "a calculated one from the Alexandria database"}, "ground_state": {"method": "r²SCAN", "program": "dft", "energy_above_hull_meV_per_atom": 31, "magnetic_order": "antiferromagnetic"}, "notes_on_the_results": {"notes": ["In the calculated order, spins are opposed in all of the V–V pairs at 5.54 Å and in all at 7.79 Å. The real crystal's pattern can be another.", "It isn't an altermagnet, since a translation takes one spin's atoms to the other's, which makes the two spins' bands the same at every k-point. None of the orders that were searched is one."]}}